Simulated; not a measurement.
{"formula": "Y2Pd3AuGa4", "space_group": "P-4m2", "property": "Bader charges", "method": {"name": "r²SCAN, with Bader's analysis of the density", "program": "our DFT code", "known_error": "In our tests on over 100 crystals, our DFT code's and VASP's mean charges of an element differed by 0.01 e in the median, and by about 0.3 e at most, in perchlorates, where our DFT code's match a calculation with all the electrons."}, "notes": ["Sites are numbered by element in the order of the structure's list, and are given only where an element's atoms differ by 0.05 e or more.", "A Bader charge is not an oxidation state: in a salt it's usually smaller, and in an alloy it also counts how the atoms share the space.", "Our own script averages the atoms' charges, and gives any maximum of the density on a bond between two like atoms of a non-metal or metalloid to those atoms.", "Electrons between the atoms, as in an electride, count as an atom's unless the density has a maximum there.", "The values leave out spin–orbit coupling."], "structure": {"cell": {"a": 4.22, "c": 10.461}, "sites": [["Y", "2g", 0, 0.5, 0.2573], ["Pd", "1a", 0, 0, 0], ["Pd", "2g", 0, 0.5, 0.6319], ["Au", "1b", 0.5, 0.5, 0], ["Ga", "1c", 0.5, 0.5, 0.5], ["Ga", "1d", 0, 0, 0.5], ["Ga", "2g", 0, 0.5, 0.8632]], "relaxed_in": "r²SCAN", "starting_structure": "a calculated one from the Alexandria database"}, "values": {"mean_charges_e": {"Y": 1.8, "Pd": -1.08, "Au": -0.99, "Ga": 0.16}, "charges_of_unlike_sites_e": {"Pd1": -0.69, "Pd2": -1.28}, "mean_basin_volumes_Å3": {"Y": 16.3, "Pd": 22.2, "Au": 23.6, "Ga": 15.9}}, "ground_state": {"method": "r²SCAN", "program": "our DFT code", "energy_above_hull_meV_per_atom": 49, "magnetic_order": "none"}, "run_times": {"this_property": ["Our DFT code, r²SCAN single point with Bader charges (10 atoms, 486 k-points): 45 s on 4 vCPUs (AMD EPYC)."]}}